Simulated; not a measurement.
{"formula": "Ta4AlGe", "space_group": "P4/mcc", "property": "relaxed structure and formation energy", "method": {"name": "r²SCAN", "program": "our DFT code", "known_error": "On alloys and other crystals with few anions or none in our tests, it missed measured formation enthalpies by 0.05 eV per atom and volumes by 1.5% on average. Its competing phases and elements may have used any of our builds. Put on one zero, their energies agreed within 0.13 meV per atom in nine of ten, but about one magnetic run in fifty ended in another state."}, "notes": ["A learned potential took the relaxation's first steps, and DFT finished it. No distortion of lower symmetry was looked for, except any that an order of spins or orbitals brings, so the crystal may be unstable against one.", "The values with spin–orbit coupling rest on a further run, with no atom moved. All the others leave it out. In our tests on six compounds, our DFT code and VASP differed by 0.01 eV per atom on average in the coupling's effect on the formation energy.", "The hull is built from a list of measured and predicted phases of these elements, in the same method. Most of those were relaxed by a learned potential and then loosely by DFT, which in a few left the potential's cell as it was.", "In our tests the cohesive energies of 22 transition metals missed by 0.4 eV per atom on average, and a compound carries its elements' errors in proportion.", "The states at the Fermi level are averaged over about 0.1 eV.", "The formation energy is relative to bcc Ta, fcc Al and diamond Ge.", "Our list of phases has no other structure of this formula, so none was compared."], "structure": {"cell": {"a": 6.271, "c": 5.156}, "sites": [["Ta", "8m", 0.1607, 0.3436, 0], ["Al", "2a", 0, 0, 0.25], ["Ge", "2c", 0.5, 0.5, 0.25]], "relaxed_in": "r²SCAN", "before_relaxation": {"source": "a calculated one from the Alexandria database", "space_group": "P4/mcc", "cell": {"a": 6.297, "c": 5.198}, "sites": [["Ta", "8m", 0.1601, 0.3439, 0], ["Al", "2a", 0, 0, 0.25], ["Ge", "2c", 0.5, 0.5, 0.25]]}}, "values": {"formation_energy_eV_per_atom": -0.287, "energy_above_hull_meV_per_atom": 69, "cohesive_energy_eV_per_atom": 6.84, "band_gap_eV": 0.0, "states_at_fermi_level_per_eV_per_atom": 0.51, "unenhanced_sommerfeld_coefficient_mJ_per_K2_per_mol_of_atoms": 1.21, "density_g_per_cm3": 13.49, "volume_Å3_per_atom": 16.9, "magnetic_order": "none", "formation_energy_with_spin_orbit_eV_per_atom": -0.303, "band_gap_with_spin_orbit_eV": 0.0, "states_at_fermi_level_with_spin_orbit_per_eV_per_atom": 0.57, "dimensions_of_bonding": 3, "is_polar": false, "nearest_neighbours_Å": {"Al–Al": 2.58, "Ge–Ge": 2.58, "Ta–Ge": 2.67}, "neighbours": {"Ta": "2 Ge at 2.67 Å, 2 Al at 2.71 Å and 11 Ta at 2.81 to 3.36 Å", "Al": "2 Al at 2.58 Å and 8 Ta at 2.71 Å", "Ge": "2 Ge at 2.58 Å and 8 Ta at 2.67 Å"}, "lowest_mixture_of_other_formulas": [{"formula": "Ta5AlGe2", "space_group": "I4/mcm", "share_of_atoms": 0.444, "formation_energy_eV_per_atom": -0.41, "structure_is_by_analogy": true}, {"formula": "Ta2Al", "space_group": "P4_2/mnm", "share_of_atoms": 0.333, "formation_energy_eV_per_atom": -0.302, "structure_is_from": "the Materials Project"}, {"formula": "Ta3Ge", "space_group": "P4_2/n", "share_of_atoms": 0.222, "formation_energy_eV_per_atom": -0.329, "structure_is_from": "the Materials Project"}], "energy_above_that_mixture_meV_per_atom": 69}, "notes_on_the_results": {"notes": ["No lower state came from starting with parallel spins."]}, "run_times": {"relaxation_and_ground_state": ["The learned potential PET-MAD, first guess at the structure, which DFT may not use (12 atoms): 14 s on 4 vCPUs (AMD EPYC).", "Our DFT code, r²SCAN single point, 5 runs (12 atoms): from 6 s (160 k-points, light settings) to 19 s (48 k-points, spin-polarised) on 4 vCPUs, summing to 54 s.", "Our DFT code, r²SCAN relaxation (12 atoms, 180 k-points, 6 steps): 8 s on 16 vCPUs (Intel Xeon).", "Our DFT code, r²SCAN single point with band energies (12 atoms, 250 k-points, bands at 126 k-points): 14 s on 16 vCPUs (Intel Xeon).", "Our DFT code, r²SCAN single point with density of states (12 atoms, 108 k-points, 864-point k-mesh for the density of states): 12 s on 4 vCPUs (AMD EPYC).", "Our DFT code, r²SCAN+SOC single point with density of states (12 atoms, 108 k-points, 864-point k-mesh for the density of states): 26 s on 16 vCPUs (Intel Xeon).", "Together these used 18 vCPU-minutes."]}}